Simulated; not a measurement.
{"formula": "Na3NdTm2Te6", "space_group": "C2/m", "property": "band gap", "method": {"name": "HSE06, without phonons or spin–orbit coupling, but for the values that name the coupling", "program": "our DFT code", "known_error": "In our tests on six semiconductors with 4f electrons in the core, HSE06's gap was narrower than the measured one, mostly an edge of absorption, by 0.35 eV on average and by up to 0.6."}, "notes": ["HSE06's band edges were sought on its k-mesh, at points where the ground state's bands lie at or near their edges, and where its own levels pointed to a narrower gap. So a place that symmetry doesn't fix is usually taken from those bands, and is only rough.", "Real 4f levels can lie within the gap, and absorb light below it.", "Coordinates of k are in the reciprocal axes of the conventional cell.", "The remaining notes are on the crystal's structure and ground state.", "Nd and Tm are calculated as trivalent, with their 4f electrons held in the core, so those moments and levels are left out. Their PAW files are pslibrary's, regenerated with an added f projector that was set by agreement with VASP.", "Tm's empty 4f level may really lie below the conduction band, and narrow the gap.", "The ground state's values with spin–orbit coupling are our DFT code's without it, plus the changes that VASP finds in r²SCAN, since our DFT code can't add it with our PAW files that hold 4f electrons in the core."], "caution": "The crystal's structure or ground state is in some doubt; see the notes after the results.", "structure": {"cell": {"a": 7.621, "b": 13.204, "c": 7.849, "beta": 108.92}, "sites": [["Na", "2a", 0, 0, 0], ["Na", "4g", 0, 0.3372, 0], ["Nd", "2d", 0, 0.5, 0.5], ["Tm", "4h", 0, 0.1673, 0.5], ["Te", "4i", 0.2341, 0, 0.7351], ["Te", "8j", 0.2509, 0.328, 0.7358]], "relaxed_in": "r²SCAN+rVV10", "starting_structure": "a calculated one from the Alexandria database"}, "values": {"band_gap_eV": 1.78, "gap_type": "indirect", "valence_top_at": "Γ", "conduction_bottom_at": "zone-boundary point k = (0.5, 0.5, −0.5)", "least_direct_gap_eV": 2.43, "least_direct_gap_at": "near k = (0, 0.8, 0.01)", "band_gap_with_spin_orbit_eV": 1.48, "least_direct_gap_with_spin_orbit_eV": 2.3}, "ground_state": {"method": "r²SCAN+rVV10", "program": "our DFT code", "energy_above_hull_meV_per_atom": 4, "band_gap_eV": 1.45, "band_gap_with_spin_orbit_eV": 1.14, "magnetic_order_without_4f_moments": "none"}, "notes_on_the_results": {"notes": ["The gap with spin–orbit coupling is HSE06's, less the 0.30 eV that the coupling takes from the gap in VASP's r²SCAN on this structure. That is only an estimate, and may be too wide, since VASP's band edges weren't searched for. The least direct gap with it is estimated in the same way. The coupling can't be added in our DFT code, since our PAW files with 4f electrons in the core are only scalar-relativistic.", "The remaining notes are on the crystal's structure and ground state.", "The ground state's band edges weren't searched for again with spin–orbit coupling, so its gap with that may be too wide."]}, "run_times": {"this_property": ["Our DFT code, HSE06 single point with band energies (12 atoms, 36 k-points, bands at 4 k-points): 3.3 min on 16 vCPUs (Intel Xeon)."]}}